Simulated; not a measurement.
{"formula": "Sr2RhSn8", "space_group": "P4/mmm", "property": "Bader charges", "method": {"name": "r²SCAN, with Bader's analysis of the density", "program": "our DFT code", "known_error": "In our tests on over 100 crystals, our DFT code's and VASP's mean charges of an element differed by 0.01 e in the median, and by about 0.3 e at most, in perchlorates, where our DFT code's match a calculation with all the electrons."}, "notes": ["Sites are numbered by element in the order of the structure's list, and are given only where an element's atoms differ by 0.05 e or more.", "A Bader charge is not an oxidation state: in a salt it's usually smaller, and in an alloy it also counts how the atoms share the space.", "Our own script averages the atoms' charges, and gives any maximum of the density on a bond between two like atoms of a non-metal or metalloid to those atoms.", "Electrons between the atoms, as in an electride, count as an atom's unless the density has a maximum there.", "The values leave out spin–orbit coupling.", "The remaining notes are on the crystal's structure and ground state.", "r²SCAN puts grey tin, the reference for Sn, about 0.1 eV per atom too far below white tin, the metal (against the real difference in Mehl et al., arXiv:2010.07168). So a metal's formation energy can be about 0.1 eV too high for each Sn atom, as our fit to measured intermetallics also finds, with a wide scatter. That changes its energy above the hull only where elemental Sn is a competing phase."], "structure": {"cell": {"a": 4.77, "c": 12.705}, "sites": [["Sr", "2g", 0, 0, 0.3042], ["Rh", "1a", 0, 0, 0], ["Sn", "2e", 0, 0.5, 0.5], ["Sn", "2h", 0.5, 0.5, 0.3018], ["Sn", "4i", 0, 0.5, 0.1171]], "relaxed_in": "r²SCAN", "starting_structure": "a calculated one from the Alexandria database"}, "values": {"mean_charges_e": {"Sr": 1.29, "Rh": -0.85, "Sn": -0.22}, "charges_of_unlike_sites_e": {"Sn1": -0.42, "Sn2": -0.41, "Sn3": -0.02}, "mean_basin_volumes_Å3": {"Sr": 18.5, "Rh": 21.1, "Sn": 28.9}}, "ground_state": {"method": "r²SCAN", "program": "our DFT code", "energy_above_hull_meV_per_atom": 81, "magnetic_order": "none"}, "run_times": {"this_property": ["Our DFT code, r²SCAN single point with Bader charges (11 atoms, 324 k-points): 52 s on 4 vCPUs (Intel Xeon)."]}}